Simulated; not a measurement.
{"formula": "Ba2BiCu2S5", "space_group": "C2/m", "property": "surface energy and work function", "of": {"face": "(0 1 0)", "termination": "Ba2BiCu2S5, with Ba2BiCu2S5 at 2.04 Å beneath it as cut"}, "method": {"name": "r²SCAN on a slab", "program": "dft", "known_error": "In our r²SCAN tests, work functions were 0.2 eV too low on average and up to 0.7 (37 faces of 16 crystals), and five elements' mean surface energies within 21% of measurement; compounds' are untested."}, "notes": ["The surface stress is rough: in our test on one face of a metal, it went from 0.8 to 1.9 N/m with the mesh and the thickness.", "The cut breaks 10.3 Ba–S (3.14 to 3.27 Å), 3.4 Bi–S (2.82 Å) and 3.4 Cu–S (2.31 Å) bonds per nm², for the two new faces together.", "The slab is bare and stoichiometric. A learned potential (PET-OMat) chose its cut and starting positions, from which r²SCAN relaxed it, with its middle held. A reconstruction may have been missed, and no other thickness was tried.", "The values leave out spin–orbit coupling."], "structure": {"cell": {"a": 13.602, "b": 4.081, "c": 9.437, "beta": 115.33}, "sites": [["Ba", "4i", 0.1786, 0, 0.7097], ["Bi", "2a", 0, 0, 0], ["Cu", "4i", 0.4374, 0, 0.6869], ["S", "2d", 0, 0.5, 0.5], ["S", "4i", 0.1448, 0, 0.3208], ["S", "4i", 0.3848, 0, 0.0711]], "relaxed_in": "r²SCAN", "starting_structure": "a guess, made by putting other elements into another crystal's structure, and relaxing or resizing it with learned potentials", "slab": {"atoms": 60, "thickness_A": 12.2, "surface_cell": {"a": 9.44, "b": 12.82, "gamma": 73.6}}}, "values": {"surface_energy_J_per_m2": 0.57, "work_function_eV": 4.22, "tensile_surface_stress_averaged_over_directions_N_per_m": 0.6, "outer_atoms_move_out_from_slab_middle_A": {"Bi": -0.18, "S": {"least": -0.02, "greatest": 0.45}, "Ba": -0.03, "Cu": -0.4}}, "ground_state": {"method": "r²SCAN", "program": "dft", "energy_above_hull_meV_per_atom": 5, "magnetic_order": "none"}, "run_times": {"this_property": ["The learned potential PET-OMat, first guess at the structure, which DFT may not use (10 atoms): 10 s on 4 vCPUs (Intel Xeon).", "The learned potential PET-OMat, screening and relaxations of candidate slabs, 3 runs (at most 112 atoms): from 40 s (1 face) to 3.3 min (15 faces) on 16 vCPUs, summing to 5.0 min.", "r²SCAN relaxation in a fixed cell, 4 runs (cell with vacuum): from 39 s (20 atoms, 81 k-points, 6 steps) to 2.1 min (60 atoms, 12 k-points, 5 steps) on 16 vCPUs, summing to 4.8 min.", "r²SCAN single point, 8 runs: from 33 s (20 atoms, 112 k-points, cell with vacuum) to 85 s (60 atoms, 30 k-points, cell with vacuum) on 16 vCPUs, summing to 7.5 min.", "Together these used 4.6 vCPU-hours.", "These runs were for 4 cuts of its faces together."]}}